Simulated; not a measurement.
{"property": "local vibrational modes of a defect", "host": "bulk 2H-MoS₂", "formula": "MoS2", "defect": "C on a site of S", "symbol": "C_S", "charge": "0", "space_group_of_the_host": "P6_3/mmc", "series": ["Local modes of an atom on a site of S in bulk 2H-MoS₂", "Local modes of C_S in bulk 2H-MoS₂, by charge", "Local modes of C_S(0) across hosts"], "method": "Every value is calculated by DFT, and not measured, in the plane-wave PAW program VASP 6.6.1, and is in the meta-GGA r²SCAN unless it's under another method's name. The cell has 72 sites, on the measured lattice (Physical Review B 65, 0921051, 2002), with one mean-value k-point, a cutoff of 500 eV and the PAW files C_GW_new, Mo_sv_GW and S_GW. Each run began with a rough one in PBEsol. The form and spin that it starts from were the lowest at this charge in HSE06, in a search of many sites, shapes and spins in our DFT code, on an earlier build, in which this charge is stable for some Fermi levels. That leaves out states whose carrier spreads into the host's bands. Such a search misses a lower form in about 4% of cases. r²SCAN relaxed that start, and moved the light atom (C#1) by ±0.02 Å along three axes. The other force constants began as the perfect supercell's in r²SCAN, with guessed springs for new bonds. Those that a local mode needs were then calculated, by further moves along it, until at least 95% of it lay along calculated moves. That analysis is by our own code. To compare methods, the screened hybrid HSE06 and the GGAs PBEsol and RPBE were each set to relax the defect in that cell, and to move it there along the highest of those modes, up to three (only the highest of a degenerate set), allowing for a small change in their shape. All keep that one lattice. Each method's own would change its values. There is no dispersion term, spin–orbit coupling, temperature or zero-point expansion of the lattice.", "lab_check": "For modes of heavier atoms, r²SCAN passed a check against 45 measured lines in semiconductors, with none in an oxide. It found no mode for one. Its harmonic values of the rest were 2.0% off on average and 9% at worst, and its changes between defects in one host were 8% off, with the right sign in 269 of the 270 that were over 3%. HSE06 was about 2% off, and PBEsol and RPBE 3 to 4% too low. Over both H and heavier atoms, 45 isotope shifts were 4.6% off. Most of the measured lines were read in abstracts, reviews and tables, and no mode in a gap of the host's bands was among them.", "known_error": "In 95 defects in oxides, nitrides and other crystals with wide gaps, a cell of about twice this size changed local modes by 0.5% on average and 2.6% at most, but for one that relaxed otherwise. A 2×2×2 k-mesh changed those of about 120 defects by 0.2% on average and 3% at most. Harder PAW files at 950 eV changed 115 defects' modes by 0.5% on average and 7% at most. Moving every atom changed three defects' by at most 0.2%. A mode near a band's edge can count as local in one cell and not in another, and one can be missed if it's weakly localised, above all in a gap, or if it lies mostly on a displaced neighbour. Under 1,000 cm⁻¹ HSE06's values, which come from its forces, are now and then rough. ", "definitions": "A local mode here lies outside the perfect crystal's phonon bands (over 1% above their top, or in a gap and 2.5% clear of them), and has at least 30% of its kinetic energy on the light atoms and their neighbours. The defect's other atoms may have modes of their own, which are given apart, and only where they were calculated and lie over 2% above the bands. The point group is that of the atoms within about 3 Å of the defect, to 0.05 Å. Modes that it makes degenerate are given as one, at their mean, since the cell's shape and its k-points can split them, and can lower the point group too. Wavenumbers are harmonic unless they're called anharmonic, and are for each element's commonest isotope. Whether a mode shows in infrared absorption or Raman scattering isn't calculated. A light atom's force constants and own wavenumbers are with every other atom held, along its three principal axes, and aren't lines of a spectrum. Its quartiles are those of the wavenumbers among which its kinetic energy along that axis is shared once all atoms move. Inside the host's bands these are rough, since they rest mostly on the perfect crystal's force constants, and are no sharp lines. A small v is a vacancy.", "structure_in_r²SCAN": {"shape": "One C lies 0.66 Å from a 3-fold site of S, with 3 Mo at 2.01 to 2.02 Å and 1 S at 2.55 Å.", "point_group": "C3v", "atoms_Å": {"C#1": "0.000 0.000 0.000", "Mo#2": "1.556 0.901 -0.905", "Mo#3": "-1.557 0.902 -0.906", "Mo#4": "-0.001 -1.797 -0.914"}, "largest_force_left_eV/Å": 0.004}, "electrons_in_r²SCAN": {"net_spin_μB": 0, "least_gap_within_one_spin_at_the_k_point_eV": 0.82, "energies_of_other_net_spins_above_it_unrelaxed_eV": {"2 μB": 0.67}}, "top_of_the_host's_phonon_bands_in_r²SCAN": "476 cm⁻¹, from the force constants of a perfect cell of 120 sites. Those lack the long-range field of the longest longitudinal optical waves, which may lie higher, or in a gap. Without that field a gap among the optical bands can also close, and a mode in it then isn't listed.", "local_modes": [{"r²SCAN_wavenumber_cm⁻¹": 622, "degeneracy": 2, "split_in_this_cell_into_cm⁻¹": [626, 617], "lies": "31% above the host's phonon bands", "shares_of_its_kinetic_energy": {"C#1": 0.92, "Mo#2": 0.02, "Mo#3": 0.02}, "isotopes_in_r²SCAN": [{"change": "¹³C in place of ¹²C at C#1", "wavenumber_cm⁻¹": 599, "shift_cm⁻¹": -22.5}], "by_method_cm⁻¹": {"r²SCAN": 626, "HSE06": 640, "PBEsol": 621, "RPBE": 613}, "methods'_range_as_%_of_their_mean": 4.2}, {"r²SCAN_wavenumber_cm⁻¹": 610, "degeneracy": 1, "lies": "28% above the host's phonon bands", "shares_of_its_kinetic_energy": {"C#1": 0.84, "Mo#4": 0.05, "Mo#3": 0.04, "Mo#2": 0.04}, "moves_for_a_longest_of_1": {"C#1": "0.02 0.12 0.99", "Mo#2": "0.05 0.03 -0.05", "Mo#3": "-0.05 0.03 -0.05", "Mo#4": "0.00 -0.07 -0.05"}, "changes_of_bonds_with_those_moves": {"C#1–Mo#2": 0.45, "C#1–Mo#3": 0.48, "C#1–Mo#4": 0.64}, "direction_of_C#1's_move": "7° from the c axis", "isotopes_in_r²SCAN": [{"change": "¹³C in place of ¹²C at C#1", "wavenumber_cm⁻¹": 590, "shift_cm⁻¹": -20.1}], "by_method_cm⁻¹": {"r²SCAN": 610, "HSE06": 606, "PBEsol": 596, "RPBE": 598}, "methods'_range_as_%_of_their_mean": 2.2}], "light_atoms_in_r²SCAN": [{"atom": "C#1", "neighbours_Å": {"Mo#2": 2.013, "Mo#3": 2.015, "Mo#4": 2.016}, "principal_axes": [{"axis": "-0.99 -0.11 0.01", "force_constant_eV/Å²": 16.2, "own_wavenumber_cm⁻¹": 605, "quartiles_cm⁻¹": [630, 630, 630]}, {"axis": "-0.11 0.99 -0.03", "force_constant_eV/Å²": 15.7, "own_wavenumber_cm⁻¹": 597, "quartiles_cm⁻¹": [620, 620, 620]}, {"axis": "0.01 0.03 1.00", "force_constant_eV/Å²": 14.3, "own_wavenumber_cm⁻¹": 569, "quartiles_cm⁻¹": [610, 610, 610]}]}], "bonds_by_method_Å": {"mean from C#1 to Mo#2, Mo#3 and Mo#4": {"r²SCAN": 2.015, "HSE06": 2.01, "PBEsol": 2.015, "RPBE": 2.023}}, "host_crystal": {"primitive_cell_Å": ["3.1690 0.0000 0.0000", "-1.5845 2.7444 0.0000", "0.0000 0.0000 12.3240"], "supercell_matrices": {"72 sites": [[2, 4, 0], [2, -2, 0], [-1, 0, -1]]}}, "run_times": ["r²SCAN relaxation, force constants and local modes, in VASP, in the small cell (72 atoms): 1,359 s on 16 vCPUs (AMD EPYC).", "HSE06 relaxation and displacements, in VASP, in the small cell (72 atoms): 6,216 s on 32 vCPUs (Intel Xeon).", "PBEsol relaxation and displacements, in VASP, in the small cell (72 atoms): 577 s on 16 vCPUs (Intel Xeon).", "RPBE relaxation and displacements, in VASP, in the small cell (72 atoms): 623 s on 16 vCPUs (AMD EPYC).", "r²SCAN single point at another spin, in VASP, in the small cell (72 atoms): 238 s on 16 vCPUs (AMD EPYC)."]}